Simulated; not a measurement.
{"material": "Ni3InN", "space_group": "Pm-3m (221)", "method": "Plane-wave PAW DFT in our DFT code, on a perfect, fully ordered crystal, which may really be disordered, or stable only at another pressure or temperature. The main method, r²SCAN, relaxed it at 0 K within its space group, and searched its primitive cell for a lower electronic or magnetic state. Its Fermi surface is in r²SCAN, PBEsol, LAK (the meta-GGA of Lebeda, Aschebrock and Kümmel), HSE06 and r²SCAN with spin–orbit coupling, all from that structure and any moments, with no further search. Spin–orbit coupling is left out unless it's named. The interpolated bands were cut into sheets at a row of energies, for a thermal mean at 295 K, and Chambers's formula was summed over the electrons' semiclassical orbits on them, without magnetic breakdown. Except in any section on phonons, the scattering isn't calculated. Every state is assumed to have either the same mean free path λ or the same relaxation time, whose size then cancels from the weak-field Hall coefficient.", "definitions": "The Hall tensor R is that of E = (R B) × J, and is negative for electrons. Its mean is a third of its trace. The Hall density is 1/|eR|, from that mean, and counts the carriers only for a single round pocket. ρλ is the resistivity times an equal path, and its mean is that of the mean conductivity. The Hall mobility is the size of the mean R over the mean resistivity, so in an anisotropic metal it mixes directions. It's left out where the anisotropy is extreme, or puts it above the mobility for every choice of axes. The ballistic conductance is per area of the named plane. x lies along a, y in the plane of a and b, and z at right angles to both.", "tests": "Our tests, as shares of a Hall tensor's largest component (or of 0.5e-10 m³/C, if that is more), for assumed scattering: in the main method, finer meshes and sheets moved about 4,000 metals' tensors at 0 K by a median 0.3%, about one in 100 by over 10%, and the worst by 56%. Our own sum over the triangles stands in for the orbits where the usual sheets failed, where ρλ differs over tenfold between directions, or where the tensors at 0 and 295 K lie very far apart. In PBEsol, VASP with BoltzTraP2 repeated 131 cells of up to 8 atoms within a median 2.5% for equal paths and 5% for equal times, though a tenth were over about 20% off, and the worst 73%. The finer settings moved the mean transverse magnetoresistance at 100 T nm by a median 0.3% of itself and up to 20%, where it's over 0.001%. HSE06's k-mesh is twice as coarse as the others', and neither it nor the phonons' meshes were tested.", "lab_check": "Our Hall coefficients missed their lab check, which was fixed beforehand for equal paths. In 15 nonmagnetic compounds at room temperature, two of them silicides and none an aluminide, the main method's differed from the measured ones by a median 59%, with one sign wrong, and 5 of 14 elements' signs were wrong too. For equal times the compounds' differed by 57%, with no sign wrong. With the phonons' own scattering they differed by 39%, with no sign wrong, in the 14 that gave a value. Most of the measurements are of films or were read off figures, and three doubtful ones were left out. Other studies of three of our worst misses, which we looked for only afterwards, differ from those used by up to tenfold and lie nearer to ours, so these figures may overstate our errors up to twofold.", "series": ["Crystals in Pm-3m with 1 In, 1 N and 3 X in the primitive cell: Hall coefficients"], "with_the_phonons'_scattering": {"method": "The linearised Boltzmann equation was solved at 295 K, at each functional's own 0 K lattice and without spin–orbit coupling, with harmonic phonons and their couplings from density-functional perturbation theory. It leaves out thermal expansion, anharmonicity, defects and all other scattering. The mean free path is ρλ over the resistivity, averaged over three axes.", "by_method": {"r²SCAN": {"Hall_coefficient_1e-10_m3_C": 9.03, "resistivity_uohm_cm": 25.3, "mean_free_path_nm": 8.08, "Hall_mobility_cm2_V_s": 36.0, "cell_lengths_A": [3.838, 3.838, 3.838]}}, "the_resistivity's_lab_check": "This method missed its lab check. At room temperature the main method differed from the measured phonon-limited resistivities of 10 compounds by a factor of 1.6 on average (7 too low). Studies of one compound can differ by 70%. It differed from 16 less certain values, most of which include defects' resistance, by a factor of 1.9 on average (15 too low)."}, "Hall_coefficient_at_295_K_for_assumed_scattering_1e-10_m3_C": {"r²SCAN": {"equal_mean_free_paths": 6.55, "equal_relaxation_times": 7.39}, "PBEsol": {"equal_mean_free_paths": 6.24, "equal_relaxation_times": 7.74}, "LAK": {"equal_mean_free_paths": 6.77, "equal_relaxation_times": 6.84}, "HSE06": {"equal_mean_free_paths": 6.67, "equal_relaxation_times": 6.23}, "r²SCAN with spin–orbit coupling": {"equal_mean_free_paths": 6.77, "equal_relaxation_times": 7.94}}, "its_mean_for_equal_paths": {"sign": "All 5 methods with a value have it positive, though they share that assumption.", "range_across_methods_1e-10_m3_C": 0.53, "as_percent_of_their_mean_size": 8.0}, "from_that_mean": {"r²SCAN": {"sign": "as of holes", "Hall_density_1e22_per_cm3": 0.953, "Hall_density_per_atom": 0.108, "Hall_mobility_for_each_nm_of_path_cm2_V_s": 3.2}, "PBEsol": {"sign": "as of holes", "Hall_density_1e22_per_cm3": 1.0, "Hall_density_per_atom": 0.113, "Hall_mobility_for_each_nm_of_path_cm2_V_s": 3.13}, "LAK": {"sign": "as of holes", "Hall_density_1e22_per_cm3": 0.922, "Hall_density_per_atom": 0.104, "Hall_mobility_for_each_nm_of_path_cm2_V_s": 3.25}, "HSE06": {"sign": "as of holes", "Hall_density_1e22_per_cm3": 0.935, "Hall_density_per_atom": 0.106, "Hall_mobility_for_each_nm_of_path_cm2_V_s": 3.23}, "r²SCAN with spin–orbit coupling": {"sign": "as of holes", "Hall_density_1e22_per_cm3": 0.922, "Hall_density_per_atom": 0.104, "Hall_mobility_for_each_nm_of_path_cm2_V_s": 3.24}}, "by_band_in_r²SCAN_for_equal_paths": {"about": "The bands near the Fermi level, upwards in energy, but for those with next to no part. Two that a screw axis sticks together on a face of the zone count as one.", "bands": [{"percent_of_the_conductivity": 60.6, "part_of_the_mean_Hall_coefficient_1e-10_m3_C": 11.2}, {"percent_of_the_conductivity": 39.4, "part_of_the_mean_Hall_coefficient_1e-10_m3_C": -4.65}]}, "magnetoresistance": {"about": "The rise of the resistivity in a field, in % and to no finer than 0.001, for equal paths. It depends only on the field times the path. A mean is over fields and currents along x, y and z. These values have no lab check.", "transverse_mean": {"r²SCAN": {"100 T nm": 0.92, "1000 T nm": 54.0}, "PBEsol": {"100 T nm": 0.95, "1000 T nm": 54.0}, "LAK": {"100 T nm": 0.9, "1000 T nm": 55.0}, "HSE06": {"100 T nm": 0.86, "1000 T nm": 54.0}, "r²SCAN with spin–orbit coupling": {"100 T nm": 0.81, "1000 T nm": 55.0}}, "longitudinal_mean": {"r²SCAN": {"100 T nm": 0.4, "1000 T nm": 6.6}, "PBEsol": {"100 T nm": 0.41, "1000 T nm": 6.9}, "LAK": {"100 T nm": 0.38, "1000 T nm": 6.2}, "HSE06": {"100 T nm": 0.32, "1000 T nm": 5.1}, "r²SCAN with spin–orbit coupling": {"100 T nm": 0.26, "1000 T nm": 5.6}}}, "Fermi_surface": {"r²SCAN": {"rho_lambda_1e-16_ohm_m2": 20.4, "mean_speed_1e5_m_s": 3.86, "ballistic_conductance_1e15_S_m2": {"(001)": 0.351, "(110)": 0.365, "(111)": 0.377}}, "PBEsol": {"rho_lambda_1e-16_ohm_m2": 19.9, "mean_speed_1e5_m_s": 3.45, "ballistic_conductance_1e15_S_m2": {"(001)": 0.359, "(110)": 0.375, "(111)": 0.388}}, "LAK": {"rho_lambda_1e-16_ohm_m2": 20.8, "mean_speed_1e5_m_s": 4.14, "ballistic_conductance_1e15_S_m2": {"(001)": 0.346, "(110)": 0.359, "(111)": 0.369}}, "HSE06": {"rho_lambda_1e-16_ohm_m2": 20.6, "mean_speed_1e5_m_s": 6.28, "ballistic_conductance_1e15_S_m2": {"(001)": 0.352, "(110)": 0.362, "(111)": 0.371}}, "r²SCAN with spin–orbit coupling": {"rho_lambda_1e-16_ohm_m2": 20.9, "mean_speed_1e5_m_s": 3.77, "ballistic_conductance_1e15_S_m2": {"(001)": 0.344, "(110)": 0.357, "(111)": 0.369}}}, "at_0_K": {"Hall_coefficient_1e-10_m3_C": {"r²SCAN": {"equal_mean_free_paths": 6.7, "equal_relaxation_times": 7.67}}, "largest_change_of_a_component_with_finer_meshes_and_sheets_in_r²SCAN": {"equal_mean_free_paths": {"1e-10_m3_C": 0.007, "percent_of_the_largest_component": 0.1}, "equal_relaxation_times": {"1e-10_m3_C": 0.003, "percent_of_the_largest_component": 0.0}}}, "copper_calculated_likewise": {"Hall_coefficient_at_295_K_1e-10_m3_C": {"with_the_phonons'_scattering": {"r²SCAN": -0.399, "PBEsol": -0.389, "RPBE": -0.477}, "equal_mean_free_paths": {"r²SCAN": -0.357, "PBEsol": -0.358, "LAK": -0.35, "HSE06": -0.375}, "equal_relaxation_times": {"r²SCAN": -0.452, "PBEsol": -0.453, "LAK": -0.444, "HSE06": -0.472}}, "transverse_magnetoresistance_at_100_T_nm_percent": {"r²SCAN": 0.027, "PBEsol": 0.027, "LAK": 0.027, "HSE06": 0.028}}, "structure_in_r²SCAN": {"conventional_cell": {"lengths_A": [3.8377, 3.8377, 3.8377], "angles_deg": [90.0, 90.0, 90.0]}, "primitive_vectors_A": [[3.8377, 0.0, 0.0], [0.0, 3.8377, 0.0], [0.0, 0.0, 3.8377]], "fractional_sites": [["Ni", 0.0, 0.5, 0.5], ["Ni", 0.5, 0.0, 0.5], ["Ni", 0.5, 0.5, 0.0], ["In", 0.0, 0.0, 0.0], ["N", 0.5, 0.5, 0.5]]}, "run_times": ["r²SCAN relaxation of the crystal, with a search for lower electronic states, in our DFT code (5 atoms): 29 s on 32 vCPUs (Intel Xeon).", "r²SCAN Fermi sheets at 295 K, with their orbits in a magnetic field, in our DFT code (5 atoms): 88 s on 16 vCPUs (Intel Xeon).", "r²SCAN Fermi sheets at 0 K, with their orbits in a magnetic field, in our DFT code, 2 runs (5 atoms): 17 to 19 s each on 16 vCPUs (AMD EPYC, Intel Xeon).", "PBEsol Fermi sheets at 295 K, with their orbits in a magnetic field, in our DFT code (5 atoms): 33 s on 16 vCPUs (AMD EPYC).", "LAK Fermi sheets at 295 K, with their orbits in a magnetic field, in our DFT code (5 atoms): 46 s on 16 vCPUs (AMD EPYC).", "HSE06 Fermi sheets at 295 K, with their orbits in a magnetic field, in our DFT code (5 atoms): 32 s on 16 vCPUs (AMD EPYC 9R45).", "r²SCAN with spin–orbit coupling Fermi sheets at 295 K, with their orbits in a magnetic field, in our DFT code (5 atoms): 36 s on 16 vCPUs (AMD EPYC).", "r²SCAN phonons and their Hall coefficient, in our DFT code (5 atoms): 1,016 s on 32 vCPUs (AMD EPYC)."]}